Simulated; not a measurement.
{"formula": "Sr2MgTeO6", "space_group": "C2/m", "property": "effective masses", "method": {"name": "r²SCAN without spin–orbit coupling or phonons, as the bare bands' conductivity masses, averaged over each edge's carriers at 300 K", "program": "The DFT code and BoltzTraP2 26.3.1", "known_error": "In our tests against HSE06 with spin–orbit coupling, r²SCAN's mean masses were 8% off for the electrons of 12 semiconductors and 13% off for the holes of nine, which were mostly too light."}, "notes": ["A carrier's mass is the harmonic mean over directions.", "The distance to the next band is the least at one k-point, among the states within 0.1 eV of the edge.", "The remaining notes are on the crystal's structure and ground state.", "The gap in r²SCAN is typically 20 to 30% too narrow, by our tests."], "values": {"electron_mass_mₑ": 0.46, "electron_masses_by_direction_mₑ": {"along b": 0.43, "at 5° from the normal to the bc plane": 0.47, "at 5° from c": 0.48}, "electron_density_of_states_mass_mₑ": 0.45, "effective_density_of_conduction_states_at_300_K_per_cm3": 7.6e+18, "conduction_bottom_at": "Γ", "distance_to_the_next_conduction_band_eV": 2.79, "hole_mass_mₑ": 1.8, "hole_masses_by_direction_mₑ": {"along b": 1.3, "along c": 1.5, "normal to the bc plane": 4.8}, "hole_density_of_states_mass_mₑ": 5.7, "effective_density_of_valence_states_at_300_K_per_cm3": 3.4e+20, "valence_top_at": "Γ", "distance_to_the_next_valence_band_eV": 0.02}, "structure": {"cell": {"a": 9.693, "b": 5.597, "c": 5.63, "beta": 125.42}, "sites": [["Sr", "4i", 0.2499, 0, 0.7481], ["Mg", "2a", 0, 0, 0], ["Te", "2d", 0, 0.5, 0.5], ["O", "4i", 0.2594, 0, 0.2133], ["O", "8j", 0.024, 0.2584, 0.2842]], "relaxed_in": "r²SCAN", "starting_structure": "a calculated one from the Materials Project"}, "ground_state": {"method": "r²SCAN", "program": "dft", "energy_above_hull_meV_per_atom": 0, "magnetic_order": "none"}, "run_times": {"this_property": ["r²SCAN single point with band energies, 2 runs (10 atoms, 4×4×4 k-mesh): 6 s (bands at 1 k-point) and 8 s (bands at 121 k-points) on 4 vCPUs.", "r²SCAN single point with band energies, 4 runs (10 atoms, 4×4×4 k-mesh): from 4 s (bands at 294 k-points) to 10 s (bands at 320 k-points) on 16 vCPUs (AMD EPYC), summing to 23 s.", "BoltzTraP2, band interpolation and Boltzmann transport (10 atoms, 4 bands, 634 irreducible k-points): 9 s on 4 vCPUs (Intel Xeon).", "Together these used 7.7 vCPU-minutes."]}}